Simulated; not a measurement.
{"formula": "MnPd2Pt", "space_group": "P4/mmm", "property": "magnetic ground state among collinear orders", "method": {"name": "r²SCAN", "program": "dft", "known_error": "On metals of V to Ni other than oxides and halides in our tests, it told rightly whether a magnet has a net moment or is an antiferromagnet in 82 of 96, made strong magnets' net moments 14% too large on average, and gave moments to 13 of 22 that have no magnetic order. Its competing phases and elements may have used any of our builds. Put on one zero, their energies agreed within 0.13 meV per atom in nine of ten, but about one magnetic run in fifty ended in another state."}, "notes": ["The moments are spins alone, and a site's is that within a sphere whose radius is about 0.4 of its atom's shortest bond.", "The values with spin–orbit coupling rest on a further run, with no atom moved and the spins started along c. All the others leave it out.", "Plain r²SCAN's moments in the antiferromagnetic metals that we tested were about right where the measured ones are large, but 1 to 2 μB too high where those are about 2 μB or less. Plain r²SCAN also gives moments, small or large, to many metals that have no magnetic order."], "caution": "Some of these results are doubtful; see the notes after them.", "values": {"magnetic_order": "antiferromagnetic", "kind_of_order_is_decided_in_this_method": false, "net_moment_μB_per_formula_unit": 0.0, "site_moments_μB": {"Mn": [4.14, -4.14], "Pd": [0.17, -0.17, 0.0], "Pt": [0.21, -0.21, 0.0]}, "with_spin_orbit": {"sizes_of_spin_moments_μB": {"Mn": 4.13, "Pd": {"from": 0.0, "to": 0.16}, "Pt": {"from": 0.0, "to": 0.19}}}, "without_it_on_the_same_k_points": {"sizes_of_spin_moments_μB": {"Mn": 4.14, "Pd": {"from": 0.0, "to": 0.18}, "Pt": {"from": 0.0, "to": 0.22}}}, "list_of_orders": [{"order": "parallel spins", "energy_meV_per_magnetic_atom": 0}, {"order": "the ground state's order (spins opposed in 1/6 of the Mn–Mn pairs at 3.90 Å)", "energy_meV_per_magnetic_atom": 2.0}, {"order": "spins opposed in 2/3 of the Mn–Mn pairs at 3.90 Å", "energy_meV_per_magnetic_atom": 30}, {"order": "spins opposed in 1/3 of the Mn–Mn pairs at 3.90 Å", "energy_meV_per_magnetic_atom": 30}, {"order": "spins opposed in all of the Mn–Mn pairs at 3.90 Å", "energy_meV_per_magnetic_atom": 119}]}, "structure": {"cell": {"a": 3.905, "c": 3.902}, "sites": [["Mn", "1a", 0, 0, 0], ["Pd", "2e", 0, 0.5, 0.5], ["Pt", "1c", 0.5, 0.5, 0]], "relaxed_in": "r²SCAN", "starting_structure": "a calculated one from the Open Quantum Materials Database"}, "ground_state": {"method": "r²SCAN", "program": "dft", "energy_above_hull_meV_per_atom": 0}, "notes_on_the_results": {"notes": ["By their coarse meshes of k-points, the list's energies can be several meV off.", "The magnetic order is undecided, since the lowest states are too close to rank with confidence. One of them has a net moment of 4.8 μB per formula unit, and the values are for another. Spins are opposed in 1/6 of the Mn–Mn pairs at 3.90 Å and in 1/3 at 5.52 Å. The spins form (100) layers 3.9 Å apart, two up and two down.", "This is the lowest state found from seven collinear starts. The list's distances and energies, per Mn, are from rougher runs with fewer k-points, on the structure relaxed from parallel spins. With the full k-points, and relaxed only where that promised a gain, this state lies 2.9 meV per Mn below parallel spins. Relaxing this order promised next to no gain, so its structure is the one to which the parallel start relaxed. The list leaves out further states, from +39 up."]}}